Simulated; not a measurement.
{"series": "The electrode's outermost Ta site at interface 1, in a stack of amorphous HfO₂ between TaN(001) electrodes with 4.8 more O per nm², by what takes it", "what_changes": "what takes it", "about": "These values are gathered from the members' own records, and the series may have further members that aren't given here. A pair of members is compared in the methods that have both. The methods disagree on it if two put it in opposite orders, each by more than any stated margin, and it's otherwise too close to tell if one is within that margin. Signs are counted likewise. A percentage is null where the mean size is within the margin. Agreement between methods doesn't show that they're right.", "quantities": [{"quantity": "the formation energy at the electrode's Fermi level, with atoms from their elements, in eV"}, {"quantity": "the shift of the electron barrier at the nearer interface, in eV", "methods_and_checks": ["Plane-wave PAW DFT, with waves that fade out about a cutoff of 510 eV and end at 561, a shifted 2×2×1 k-mesh and 0.2 eV of Gaussian smearing, extrapolated to none. The meta-GGA r²SCAN relaxed all the atoms, and so did the screened hybrid HSE06 for a defect that was put over 3.5 Å into the oxide. The other values, with the meta-GGA LAK's and the GGA PBEsol's, are single points on r²SCAN's structures. Each functional's last run had a search for lower electronic states, and a free spin unless a note says otherwise. A hybrid gives the oxide the widest gap of these, and is the least suited to the metal. Against 10 measured barriers for electrons, in stacks with stoichiometric interfaces, HSE06 was 1.34 eV off on average (42% of their size), mostly too low. That failed our check, as it did no better between like cases than predicting no change. Against 8 measured barriers for electrons, in stacks with oxidised interfaces, HSE06 was 0.80 eV off on average (25% of their size), mostly too low. That failed our check, as it did no better between like cases than predicting no change. A defect's shift of the barrier had the measured sign in 9 of 9 cases in HSE06, as a median over sites, though 7 of those medians were under 0.1 eV. No formation energy or size of a shift was checked. The cell is neutral, so any charge on the defect comes from the electrodes, whose Fermi level sets it. Every value is for this cell's 8.0 × 10¹³ defects per cm², with no correction to a lone defect. Inside the oxide that density favours smaller charges, lowers a positive defect's levels and raises a negative one's. No value has vibrations or temperature. The site lies in the electrode's outer plane at interface 1, where Ta123 had five N and one O."], "members": [{"member": "Al", "LAK": 0.01, "r²SCAN": 0.02, "PBEsol": 0.03}, {"member": "a vacancy", "note": "In r²SCAN the bonding also changed over 5 Å from the defect (Hf190–O200, Hf292–O307 and Hf163–O212), which is particular to this model, and the bands' shifts include that dipole. Atoms there moved by up to 0.8 Å, so in another cell the energy could differ by half an eV or more. ", "LAK": 0.16, "r²SCAN": 0.16, "PBEsol": 0.16}], "agreement": {"margin": 0.02, "all methods": {"on_each_member's_sign": {"agree": 1, "disagree": 0, "too_close_to_tell": 1}, "on_each_pair's_order": {"agree": 1, "disagree": 0}}}}]}